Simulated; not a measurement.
{"formula": "Zr3TiCo8", "space_group": "R3m", "property": "magnetocrystalline anisotropy and orbital moments", "method": {"name": "r²SCAN with spin–orbit coupling, in the projected form, by second variation, summed by tetrahedra, without the spins' canting", "program": "dft", "known_error": "On 20 ferromagnetic metals in our tests, given their measured structures and orders, it had the measured easy direction for 16 and the anisotropy constant within a factor of two for 10, but another order can reverse its sign. r²SCAN has no unique form for spins that can tilt. On 60 random magnets with small cells, in the DFT code but with smearing, older PAW data and coarser k-meshes, the spin–orbit part in its multicollinear form, which we trust less, differed from the projected form's by a median of 21%, and had the other sign for 6."}, "notes": ["The anisotropy field is 2K/M, the magnetic hardness is √(K/μ₀M²), and the bound on the energy product is for a coercivity as large as that field.", "The anisotropy is for 0 K, and includes the dipolar energy. We haven't tested the orbital moments against measurements.", "An element's sites are numbered as they come in the structure.", "The remaining notes are on the crystal's structure and ground state.", "r²SCAN puts the magnetic metals Cr, Fe and Co too low in energy beside many of their compounds, so one that has been made can seem unstable, most of all where that element is among its competing phases.", "r²SCAN can give a metal moments that are too large, or that the real one lacks, and can choose the wrong order."], "values": {"anisotropy_constant_MJ_per_m3": 0.075, "anisotropy_energy_meV_per_magnetic_atom": 0.0095, "easy_axis": "c", "direction_is_clear_of_the_k_point_error": true, "anisotropy_field_T": 0.33, "magnetic_hardness_parameter": 0.53, "bound_on_the_energy_product_kJ_per_m3": 66, "spin_magnetisation_T": 0.58, "orbital_moments_μB": {"spins along c": {"Zr1": -0.017, "Zr2": -0.019, "Zr3": -0.022, "Ti": -0.036, "Co1": 0.094, "Co2": 0.093, "Co3": 0.069, "Co4": 0.072}, "spins along a": {"Zr1": -0.019, "Zr2": -0.021, "Zr3": -0.021, "Ti": -0.034, "Co1": 0.066, "Co2": 0.069, "Co3": 0.079, "Co4": 0.079}}}, "structure": {"cell": {"a": 4.869, "c": 23.87}, "sites": [["Zr", "3a", 0, 0, 0], ["Zr", "3a", 0, 0, 0.1266], ["Zr", "3a", 0, 0, 0.506], ["Ti", "3a", 0, 0, 0.6292], ["Co", "3a", 0, 0, 0.3148], ["Co", "3a", 0, 0, 0.8148], ["Co", "9b", 0.1673, 0.8327, 0.3974], ["Co", "9b", 0.1661, 0.8339, 0.8991]], "relaxed_in": "r²SCAN", "starting_structure": "a calculated one from the Alexandria database"}, "ground_state": {"method": "r²SCAN", "program": "dft", "energy_above_hull_meV_per_atom": 49, "magnetic_order": "ferrimagnetic"}, "notes_on_the_results": {"notes": ["Spin–orbit coupling is added to the collinear state by second variation. In r²SCAN the spin moments within atomic spheres are Zr1 −0.33, Zr2 −0.33, Zr3 −0.33, Ti −0.74, Co1 1.49, Co2 1.38, Co3 1.42, Co4 1.44 μB. The magnetic atoms are taken to be those of Co1, Co2, Co3 and Co4.", "The easy axis is c. Spins at right angles to it, along a, cost 0.0095 meV per magnetic atom more, so K = 0.075 MJ/m³, to within about 0.024 from the k-points and how they are summed.", "In meV per magnetic atom, the energy along a less that along c is made of +0.0057 from spin–orbit coupling in second variation with smearing, +0.0038 from removing the smearing and +0.0000 from the dipolar fields between the atoms (without a sample's shape). Half the change in each element's spin–orbit energy is Zr +0.0017, Ti −0.0006, Co +0.0050. That splits what two elements cause together equally between them, and would add up to the first part if second order were exact. The shares leave out what removing the smearing adds, so they are at best a rough guide to which element causes the anisotropy.", "Orbital moments are means over a site's atoms, projected on orthogonalised (Löwdin) atomic orbitals, in second variation, and positive where parallel to the atom's spin.", "The dipolar part is summed over the spin density of the run without spin–orbit coupling. It leaves out each atom's field on itself, taking an atom to be all the points that lie nearest to it.", "In its projected form, r²SCAN sees the spin density only along the direction that is being tested, so a tilt of the spins away from that direction has no exchange field. Symmetry lets the spins cant when they lie along some of these directions. The projected form leaves out the energy of that canting, which can exceed the whole anisotropy, and reverse its sign.", "The finest k-mesh has 2,048 points. The directions' energies are summed on it by tetrahedra, which have no smearing but converge more slowly with the k-mesh. The density, the spin and orbital moments and the elements' shares have a Gaussian smearing of 0.1 eV. The PAW data and the cutoff, of 561 eV, are the defaults of the DFT code."]}, "run_times": {"this_property": ["r²SCAN single point (12 atoms, 256 k-points, spin-polarised): 93 s on 4 vCPUs (Intel Xeon).", "NumPy and SciPy, dipolar sum over the spin density: 12 s on 4 vCPUs (Intel Xeon).", "r²SCAN single point with force-theorem magnetic anisotropy, continued from the converged state (12 atoms, 256 k-points, 2,048-point k-mesh for the non-self-consistent bands, spin-polarised): 21 min on 4 vCPUs (Intel Xeon).", "Together these used 92 vCPU-minutes."]}}